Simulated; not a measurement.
{"formula": "Ti3Bi", "space_group": "Pm-3n", "property": "surface energy and work function", "of": {"face": "(1 1 0)", "termination": "half a plane of Bi, with Ti at 0.94 Å beneath it as cut"}, "method": {"name": "r²SCAN on a slab", "program": "dft"}, "notes": ["The cut leaves half of one plane on each side, and a face that ends in a whole plane can have very different values.", "The slab is bare and stoichiometric. A learned potential (PET-OMat) chose its cut and starting positions, from which r²SCAN relaxed it.", "The values leave out spin–orbit coupling.", "The remaining notes are on the crystal's structure and ground state.", "r²SCAN can give a metal moments that are too large, or that the real one lacks, and can choose the wrong order."], "caution": "Some of these results are doubtful; see the notes after them.", "structure": {"cell": {"a": 5.312}, "sites": [["Ti", "6c", 0.25, 0, 0.5], ["Bi", "2a", 0, 0, 0]], "relaxed_in": "r²SCAN", "starting_structure": "a calculated one from the Alexandria database", "slab": {"atoms": 24, "thickness_A": 11.3, "surface_cell": {"a": 5.31, "b": 7.51, "gamma": 90.0}}}, "values": {"surface_energy_J_per_m2": null, "work_function_eV": null}, "ground_state": {"method": "r²SCAN", "program": "dft", "energy_above_hull_meV_per_atom": 2, "magnetic_order": "ferromagnetic"}, "notes_on_the_results": {"notes": ["Those differ slightly, which adds to the error of any difference between the runs, and can by itself fail a check.", "The slab, or the cell that it's set against, may not have kept the crystal's state of spins and orbitals. So its figures are unreliable, and none is given as a value.", "The cut breaks 30.1 Ti–Bi (2.97 Å) and 25.1 Ti–Ti (2.66 to 3.25 Å) bonds per nm², for the two new faces together."], "on_the_method": {"known_error": "None applies, since it gives no value."}}, "run_times": {"this_property": ["The learned potential PET-OMat, first guess at the structure, which DFT may not use (8 atoms): 10 s on 4 vCPUs (AMD EPYC).", "The learned potential PET-OMat, screening and relaxations of candidate slabs, 3 runs (at most 96 atoms): from 69 s (1 face) to 3.1 min (8 faces) on 16 vCPUs (AMD EPYC), summing to 5.7 min.", "r²SCAN relaxation in a fixed cell, with its SCF unconverged, 2 runs (spin-polarised, cell with vacuum): 15 min (32 atoms, 25 k-points) and 36 min (40 atoms, 20 k-points) on 16 vCPUs (Intel Xeon).", "r²SCAN relaxation in a fixed cell (40 atoms, 20 k-points, spin-polarised, cell with vacuum, 6 steps): 2.4 h on 32 vCPUs (Intel Xeon).", "r²SCAN relaxation in a fixed cell, 2 runs (spin-polarised, cell with vacuum, 6 steps): 11 min (24 atoms, 35 k-points) and 63 min (32 atoms, 25 k-points) on 16 vCPUs (Intel Xeon).", "r²SCAN single point, 7 runs (spin-polarised): from 60 s (8 atoms, 1,584 k-points) to 6.0 min (40 atoms, 48 k-points, cell with vacuum) on 16 vCPUs (Intel Xeon), summing to 19 min.", "r²SCAN single point, 2 runs (8 atoms, spin-polarised): 67 s (1,573 k-points) and 6.5 min (1,440 k-points) on 4 vCPUs (Intel Xeon).", "r²SCAN relaxation in a fixed cell, 2 runs (spin-polarised, cell with vacuum): 61 s (16 atoms, 49 k-points, 4 steps) and 4.0 min (24 atoms, 35 k-points, 8 steps) on 16 vCPUs (Intel Xeon).", "Together these used 118 vCPU-hours.", "These runs were for 5 cuts of its faces together."]}}